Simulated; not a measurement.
{"formula": "PbHfO3", "space_group": "Pbam", "property": "relaxed structure and ground state", "method": {"name": "PBEsol", "program": "dft", "in_general": "The crystal is relaxed with density functional theory in a plane-wave PAW code, using PBEsol, a GGA functional, with spin. DFT starts from a learned potential's guess (PET-MAD or PET-OMat) where that lies near the starting structure, and from the starting structure too where the guess goes far. A few collinear magnetic orders are tried wherever a moment survives, and the relaxation keeps the starting symmetry unless such an order lowers it. All this is at 0 K, for perfectly ordered crystals, without zero-point energy, spin–orbit coupling, a Hubbard U or long-range dispersion forces.", "caveats": ["Spin–orbit coupling, which is left out, may narrow this gap. In our tests on 186 insulators with lead, pooled over methods from PBE and r²SCAN to hybrids and G₀W₀, it took 0.3 eV off the gap in the median, and up to 1.4."]}, "structure": {"cell": {"a": 5.84, "b": 11.696, "c": 8.153}, "sites": [["Pb", "4g", 0.2111, 0.1288, 0], ["Pb", "4h", 0.204, 0.1239, 0.5], ["Hf", "8i", 0.2427, 0.3758, 0.2503], ["O", "4e", 0, 0, 0.2944], ["O", "4f", 0, 0.5, 0.2702], ["O", "4g", 0.2039, 0.9041, 0], ["O", "4h", 0.2278, 0.8444, 0.5], ["O", "8i", 0.0289, 0.2391, 0.2203]], "relaxed_in": "PBEsol", "starting_structure": "a measured one from the Crystallography Open Database", "before_relaxation": {"space_group": "Pbam", "cell": {"a": 5.84, "b": 11.706, "c": 8.175}, "sites": [["Pb", "4g", 0.2072, 0.1298, 0], ["Pb", "4h", 0.2114, 0.1232, 0.5], ["Hf", "8i", 0.2421, 0.3745, 0.2545], ["O", "4e", 0, 0, 0.2932], ["O", "4f", 0, 0.5, 0.265], ["O", "4g", 0.1996, 0.9017, 0], ["O", "4h", 0.2329, 0.8439, 0.5], ["O", "8i", 0.028, 0.241, 0.219]]}}, "values": {"volume_Å3_per_atom": 13.92, "density_g_per_cm3": 10.35, "formation_energy_eV_per_atom": -2.571, "band_gap_eV": 2.65, "least_direct_gap_eV": 2.65, "magnetic_order": "none"}, "measured": ["Measured at an unlisted temperature: a = 5.840 Å, b = 11.706 Å and c = 8.175 Å (Philosophical Magazine, Part A 79, 847, 1999; COD 1521291). The relaxed volume is 0.3% smaller. In the measured cell, the relaxed fractional coordinates put every atom within 0.05 Å of its measured place."], "notes_on_the_results": {"notes": ["Relaxed PbHfO₃: space group Pbam, 40 atoms in the primitive cell, 13.92 Å³ per atom, 10.35 g/cm³", "Neighbours: Pb1 has 10 O (4 at 2.45 to 2.63 and 6 at 3.01 to 3.16 Å) [1 more O at 3.26 Å]. Pb2 has 8 O at 2.52 to 2.93 Å [2 more O at 3.27 to 3.34 Å]. Hf has 6 O at 2.04 to 2.16 Å [HfO₆ octahedron, angles 83 to 98°]. O1, O3 and O4 have 2 Hf at 2.08 to 2.12 Å (155 to 160° apart) and 2 Pb at 2.45 to 2.63 Å. O2 has 2 Hf at 2.04 Å (171° apart) and 2 Pb at 2.93 Å. O5 has 2 Hf at 2.04 and 2.16 Å (161° apart) and 3 Pb (1 at 2.45, 1 at 2.84 and 1 at 3.01 Å). The shortest Pb–Hf distance is 3.38 Å and Pb–Pb 3.75 Å.", "Formation energy: −2.571 eV per atom, from fcc Pb (space group Fm-3m), hcp Hf (space group P6_3/mmc) and O₂ molecules.", "Magnetism: no moments survive from a start with parallel spins.", "Band gap (PBEsol): 2.65 eV, direct, at Γ. Spin–orbit coupling, which is left out, may narrow this gap. In our tests on 186 insulators with lead, pooled over methods from PBE and r²SCAN to hybrids and G₀W₀, it took 0.3 eV off the gap in the median, and up to 1.4."]}, "run_times": {"this_calculation": ["The learned potential PET-MAD, first guess at the structure, which DFT may not use (40 atoms): 22 s on 4 vCPUs (AMD EPYC).", "PBEsol single point (40 atoms, 16 k-points, spin-polarised): 76 s on 4 vCPUs (AMD EPYC).", "PBEsol single point (40 atoms, 80 k-points): 22 s on 16 vCPUs (Intel Xeon).", "PBEsol relaxation (40 atoms, 16 k-points, 7 steps): 42 s on 16 vCPUs (AMD EPYC).", "PBEsol single point with band energies, 2 runs (40 atoms, 16 k-points): 19 s (bands at 14 k-points) and 28 s (bands at 42 k-points) on 16 vCPUs (AMD EPYC).", "PBEsol single point with band energies (40 atoms, 16 k-points, bands at 6 k-points): 35 s on 4 vCPUs (AMD EPYC).", "Together these used 38 vCPU-minutes."]}}